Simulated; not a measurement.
{"formula": "Mg14ZnNiO16", "space_group": "P4/mmm", "property": "lattice thermal conductivity", "of": {"temperature_K": 600}, "method": {"name": "the phonons' Boltzmann equation with three-phonon, four-phonon and isotope scattering but none by spins, and wave-like tunnelling between branches, on forces from r²SCAN+U", "program": "The DFT code, phono3py 4.13 and FourPhonon 1.3, with our own scripts for the force constants", "known_error": "In our test of r²SCAN near 300 K on 44 crystals that are bonded in three dimensions, it lay typically 13% above single crystals' measured values and 50% above polycrystals', and one in ten was off by a factor of 2. None of those was a metal or a magnet, or held hydrogen."}, "notes": ["Mg and Zn are ordered here on sites with like surroundings, over which a real sample may mix them at random. The conductivity is the ordered model's. Scattering by disorder is left out, so the disordered alloy's may be several times lower, above all where it mixes unlike masses.", "The conductivity is a mean over directions, for the perfect lattice as it is at 0 K, whether or not that survives to this temperature.", "The force constants were fitted to the forces in 22 randomly displaced supercells, with Born charges found by perturbation theory with PBEsol+U, on the crystal as relaxed in that, with a U of 6.2 eV on Ni.", "The strongest bonds set the cubic forces' share, which says little of a loosely held atom.", "The carriers' medians are weighted by the heat that each mode carries, and that of the free path needn't be the product of the other two. These medians follow whichever modes still carry the heat, so more scattering can raise them.", "Branches are counted from the lowest at each wavevector.", "The phonons' mesh has 225 wavevectors, and a listed mode's share of the heat is that of all its equivalent wavevectors together. The modes nearest Γ also stand for the longer waves that the mesh misses, so their shares, and those of the lowest frequencies, depend on the mesh.", "Tunnelling between branches is in the conductivity, and is left out of the shares of the heat and of the medians.", "This cell is nearly made up of copies of a smaller one, whose branches it folds together, so tunnelling's share isn't settled. In our test, on structures that a learned potential relaxed and with its forces, practically pure MgO, Si and AlN in cells of 16 to 64 atoms got 11 to 25% less conductivity than in their own cells, and up to 22% of it counted as tunnelling, against under 1%.", "An element's sites are numbered in the order in which the structure lists them.", "The heat capacity and the diffusivity too are the vibrations' alone.", "Wavevectors q are in the reciprocal axes of the conventional cell.", "The remaining notes are on the crystal's structure and ground state.", "In our tests on oxides of divalent Mn or Ni, the gap in r²SCAN with a U was mostly too narrow, by up to 1.8 eV.", "r²SCAN+U can choose the wrong magnetic order, or give one to a crystal that really has none."], "structure": {"cell": {"a": 8.413, "c": 4.208}, "sites": [["Mg", "2e", 0, 0.5, 0.5], ["Mg", "4k", 0.2505, 0.2505, 0.5], ["Mg", "4l", 0.2501, 0, 0], ["Mg", "4n", 0.251, 0.5, 0], ["Zn", "1b", 0, 0, 0.5], ["Ni", "1d", 0.5, 0.5, 0.5], ["O", "1a", 0, 0, 0], ["O", "1c", 0.5, 0.5, 0], ["O", "2f", 0, 0.5, 0], ["O", "4j", 0.25, 0.25, 0], ["O", "4m", 0.2532, 0, 0.5], ["O", "4o", 0.2492, 0.5, 0.5]], "relaxed_in": "r²SCAN+U (U = 2.4 eV on Ni)", "starting_structure": "a calculated one from the Materials Project"}, "values": {"conductivity_W_per_m_K": 13, "conductivity_by_axis_W_per_m_K": {"a": 13, "b": 13, "c": 13}, "isotopically_pure_conductivity_W_per_m_K": 13, "conductivity_in_100_nm_grains_W_per_m_K": 7.6, "conductivity_by_axis_within_one_100_nm_grain_W_per_m_K": {"a": 7.4, "b": 7.4, "c": 7.9}, "frequency_below_which_heat_is_carried_in_100_nm_grains_cm-1": {"50%": 157, "90%": 440}, "percent_of_heat_by_the_lowest_three_branches_in_100_nm_grains": 47, "lattice_thermal_diffusivity_mm2_per_s": 3.2, "isochoric_heat_capacity_MJ_per_m3_K": 4.12, "heat_carriers": {"median_free_path_nm": 69, "median_speed_km_per_s": 5.8, "median_lifetime_ps": 13, "percent_of_heat_capacity_that_carries_half_the_heat": 0.16}, "frequency_below_which_heat_is_carried_cm-1": {"50%": 72, "90%": 352}, "percent_of_heat_by_frequency_cm-1": {"0 to 50": 22, "50 to 100": 33, "100 to 150": 17, "150 to 200": 3, "200 to 250": 3, "250 to 300": 5, "300 to 350": 6, "350 to 400": 3, "400 to 450": 2, "over 450": 5}, "percent_of_heat_by_branch": {"1": 22, "2": 41, "3": 9, "4": 2, "5": 1, "6": 0, "7 to 96": 25}, "modes_that_carry_the_most_heat": [{"branch": 2, "at": "q = (1/5, 0, 0)", "equivalent_wavevectors": 4, "frequency_cm-1": 48, "speed_km_per_s": 5.9, "lifetime_ps": 82, "percent_of_heat": 11.1}, {"branch": 1, "at": "q = (1/5, 0, 0)", "equivalent_wavevectors": 4, "frequency_cm-1": 47, "speed_km_per_s": 5.9, "lifetime_ps": 82, "percent_of_heat": 11.1}, {"branch": 2, "at": "q = (1/5, 0, 1/9)", "equivalent_wavevectors": 8, "frequency_cm-1": 71, "speed_km_per_s": 5.9, "lifetime_ps": 36, "percent_of_heat": 8.9}, {"branch": 2, "at": "q = (0, 0, 1/9)", "equivalent_wavevectors": 2, "frequency_cm-1": 53, "speed_km_per_s": 5.8, "lifetime_ps": 72, "percent_of_heat": 5.5}, {"branch": 1, "at": "q = (0, 0, 1/9)", "equivalent_wavevectors": 2, "frequency_cm-1": 53, "speed_km_per_s": 5.8, "lifetime_ps": 72, "percent_of_heat": 5.5}, {"branch": 2, "at": "q = (1/5, 1/5, 0)", "equivalent_wavevectors": 4, "frequency_cm-1": 67, "speed_km_per_s": 5.9, "lifetime_ps": 45, "percent_of_heat": 5.3}, {"branch": 3, "at": "q = (1/5, 0, 1/9)", "equivalent_wavevectors": 8, "frequency_cm-1": 108, "speed_km_per_s": 8.5, "lifetime_ps": 4.4, "percent_of_heat": 2.2}, {"branch": 2, "at": "q = (2/5, 1/5, 0)", "equivalent_wavevectors": 8, "frequency_cm-1": 104, "speed_km_per_s": 5.3, "lifetime_ps": 13, "percent_of_heat": 2.0}], "heat_capacity_weighted_anharmonic_linewidth_percent_of_frequency": 2.4, "cubic_forces_at_classical_thermal_displacements_percent_of_harmonic": 19, "four_phonon_percent_of_heat_carrying_phonons_scattering": 12, "tunnelling_percent_of_conductivity": null}, "ground_state": {"method": "r²SCAN+U", "program": "dft", "energy_above_hull_meV_per_atom": 7, "magnetic_order": "antiferromagnetic"}, "notes_on_the_results": {"notes": ["The forces are those of the antiferromagnetic state that was calculated, at 0 K. Its spins then have less symmetry than the crystal, so the fit averages the force constants over their domains, and misses the harmonic forces by 0.6%. Heat that the spins carry is left out, and so is their scattering of phonons. That scattering would lower the lattice's part, above all where the spins are disordered. In our test at 300 K, MnF₂, MnO and MnTe, and NiO and Fe₂O₃ with a U, came out at 0.7 to 1.4 times their measured conductivities, but Cr₂O₃ at 3.4 times.", "The conductivity would be 15% higher without four-phonon scattering, and unchanged in the relaxation-time approximation.", "Our own correction for the longest sound waves, which phono3py's mesh samples poorly, gives 19% of the conductivity.", "The grains' walls are taken to scatter every phonon. The conductivity in grains includes 1.8 W/(m K) of tunnelling, which was calculated again with the walls' scattering added to the modes' widths. The values by axis within one grain include tunnelling.", "Tunnelling isn't calculated again for the mean values without four-phonon scattering and with one isotope of each element, but is held at 1.8 W/(m K).", "By the fitted force constants, the lowest optical mode at Γ is 157 cm⁻¹, moving the atoms mostly along c, with 64% of its kinetic energy on Zn and 18% on Ni; and the lowest mode of the waves that double the cell, at X, is 110 cm⁻¹, moving the atoms mostly perpendicular to c, with 39% of its kinetic energy on Mg (17% on Mg3 and 12% on Mg2), 34% on Zn and 26% on O (11% on O5). A mode can be low because its atoms are heavy, so these shares needn't show which atom is held most loosely.", "A separate calculation of its harmonic spectrum, by frozen waves, found no imaginary mode at its own wavevectors."]}, "run_times": {"this_property": ["Drawing of randomly displaced supercells: 5 s on 4 vCPUs (AMD EPYC).", "r²SCAN+U single point, 26 runs (spin-polarised): from 24 s (256 atoms, 1 k-point) to 3.7 min (320 atoms, 4 k-points) on 16 vCPUs, summing to 39 min.", "PBEsol+U single point (64 atoms, 16 k-points, spin-polarised): 27 s on 4 vCPUs (Intel Xeon).", "PBEsol+U single point (64 atoms, 90 k-points, spin-polarised): 38 s on 16 vCPUs (Intel Xeon).", "PBEsol+U relaxation (64 atoms, 16 k-points, spin-polarised, 5 steps): 19 s on 16 vCPUs (Intel Xeon).", "PBEsol+U single point with band energies, 3 runs (64 atoms, 90 k-points, spin-polarised): from 34 s (bands at 9 k-points) to 81 s (bands at 51 k-points) on 16 vCPUs (Intel Xeon), summing to 2.9 min.", "PBEsol+U DFPT permittivity and Born charges with their ground state (64 atoms, 16 k-points, further k-points of its own for the field's response, spin-polarised): 63 s on 16 vCPUs (Intel Xeon).", "phono3py and FourPhonon, phonon Boltzmann transport with three-phonon scattering and randomly sampled four-phonon processes, after a fit of force constants to given forces (32 atoms, 225 three-phonon q-points): 5.3 min on 16 vCPUs (AMD EPYC).", "Together these used 13 vCPU-hours."]}}